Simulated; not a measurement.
{"formula": "Ba3Sb2O6", "space_group": "P-1", "property": "refractive index and optical absorption", "method": {"name": "r²SCAN by independent particles, moved to HSE06's gap, without excitons, local fields, phonons or spin–orbit coupling", "program": "dft", "known_error": "In our tests on 54 crystals with direct gaps over 1.2 eV, it missed the refractive index measured below the gap by 3% on average, while Abbe numbers were about a quarter too high, and absorption near the edge was often only half the measured."}, "notes": ["If p, d or f levels of Sb form a band edge, spin–orbit coupling mixes them, which can brighten a weak or forbidden transition, though not one that parity forbids, and can shrink the spread between polarisations.", "The onsets share the error of HSE06's gap. In our tests on 31 oxides and halides of Zn, Cd, Ga, In, Ge, Sn or Sb, HSE06's gap was nearly always narrower than the measured one, by 0.55 eV on average.", "The remaining notes are on the crystal's structure and ground state.", "The gap in r²SCAN is typically 20 to 30% too narrow, by our tests."], "values": {"refractive_index_at_long_wavelengths": 1.97, "electronic_permittivity": 3.87, "refractive_index_at_589_nm": 2.03, "refractive_index_at_589_nm_by_polarisation": {"nearly perpendicular to the ab plane": 1.99, "at 15° from b": 2.04, "at 6° from a": 2.06}, "birefringence_at_long_wavelengths": 0.06, "birefringence_at_589_nm": 0.077, "abbe_number": 21, "onset_of_direct_absorption_at_1_per_μm_eV": 3.81, "onset_above_band_gap_eV": 0.03, "onset_of_direct_absorption_at_10_per_μm_eV": 4.43, "direct_absorption_at_589_nm_per_μm": 0, "efficiency_of_an_ideal_solar_cell_0.5_μm_thick_by_direct_absorption_percent": 0.2}, "structure": {"cell": {"a": 6.166, "b": 9.799, "c": 12.159, "alpha": 105.02, "beta": 90.39, "gamma": 107.98}, "sites": [["Ba", "1a", 0, 0, 0], ["Ba", "2i", 0.1498, 0.2753, 0.7886], ["Ba", "2i", 0.2201, 0.3971, 0.2041], ["Ba", "2i", 0.3893, 0.7895, 0.4392], ["Ba", "2i", 0.4866, 0.966, 0.7996], ["Sb", "2i", 0.0453, 0.0986, 0.3777], ["Sb", "2i", 0.2387, 0.4956, 0.583], ["Sb", "2i", 0.3167, 0.6644, 0.9936], ["O", "2i", 0.0102, 0.5654, 0.3223], ["O", "2i", 0.0276, 0.1108, 0.22], ["O", "2i", 0.0664, 0.7487, 0.012], ["O", "2i", 0.2056, 0.9514, 0.3455], ["O", "2i", 0.2663, 0.0384, 0.6386], ["O", "2i", 0.3776, 0.7082, 0.6556], ["O", "2i", 0.3907, 0.68, 0.1516], ["O", "2i", 0.4353, 0.4184, 0.6584], ["O", "2i", 0.4365, 0.1616, 0.0205]], "relaxed_in": "r²SCAN", "starting_structure": "a measured one from the Crystallography Open Database"}, "ground_state": {"method": "r²SCAN", "program": "dft", "energy_above_hull_meV_per_atom": 0, "magnetic_order": "none"}, "notes_on_the_results": {"notes": ["Every transition is moved up by 0.59 eV, which makes the least direct gap 3.81 eV, as in HSE06. The band gap in HSE06 is 3.78 eV, and without phonons nothing is absorbed between the two.", "The transition across r²SCAN's least direct gap, at Γ, is weak: its Kane energy 2|p|²/m is 0.46 eV, as a mean over polarisations. The first transition at that point whose mean Kane energy is 1 eV or more lies 0.78 eV higher.", "Some polarisation reaches 1 per μm at 3.81 eV, and at 4.17 eV all of them do, a spread of 0.35 eV. The first polarisation lies at 4° from a and the last at 30° from b, 78° apart.", "Up to 11 eV, the mean ε₂, smoothed, has peaks of 3.6 at 6.1 eV and 4.2 at 7.4 eV."]}, "run_times": {"this_property": ["HSE06 single point with band energies (33 atoms, 12 k-points, bands at 4 k-points): 40 s on 32 vCPUs (AMD EPYC).", "r²SCAN single point with independent-particle optics, 2 runs (33 atoms, 30 k-points): 40 s (1 k-point for the optics, 105 empty bands) and 16 min (173 empty bands) on 16 vCPUs (AMD EPYC).", "Together these used 4.8 vCPU-hours."]}}